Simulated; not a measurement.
{"material": "amorphous SiO₂/largely crystalline HfO₂ with an oxide layer of 75% Ga and 25% Sm", "family": "dipole layers between amorphous silica and largely crystalline hafnia", "design": {"dopant": "Ga", "codopant": "Sm", "share": 25}, "added_cations_1e14_per_cm2": {"Ga": 5.44, "Sm": 1.81}, "method": "Learned potentials made this structure. NEP89 quenched the two films, and PET-MAD relaxed them, and then, with every mass set to 25 u, melted the middle of the stack at 5000 K, held it at 3200 K for 4.5 ps, cooled it to 1400 K in 9 ps and then to 100 K, and relaxed it. r²SCAN in our DFT code at 500 eV (PAW, Γ point, dipole correction) then relaxed it for up to 12 steps, towards 0.12 eV/Å. Atoms tagged 0 stayed where the potentials put them, and those tagged 2 moved as one body. The undoped stacks' and crystalline oxides' values were calculated beforehand in our DFT code, with the same PAW files. A threshold shift is the vacuum step of a blank, which is the same stack with a layer of HfO₂, less this stack's. The learned potential is poor for open 4f shells, so it melted Y in place of Sm, and only the DFT relaxation tells the two apart. There Sm is trivalent, with its 4f electrons held in the core, so their levels are left out of the gap.", "check_against_measurements": "This method missed its check: for six elements, differences between mean shifts were 0.32 V off, where 0.25 was allowed and predicting no change gives 0.44. That supports a large change's direction, and not its size. The other quantities are unchecked. No measured shift was compared for Ga. No measured shift was compared for Sm.", "limits": "There is no silicon channel, gate metal or fixed charge, and the layer was put at the interface by hand. The potentials have no explicit long-range electrostatics. PET-MAD's energies favour large dipoles more than r²SCAN's do, so it probably exaggerates differences between layers. The slab's free faces can set its gap. The melt's height is fixed by an assumed volume for each oxide, which the added thickness mostly repeats.", "note": "This is one small glass. Its step scatters from glass to glass by 0.6 to 1.2 V, depending on the layer, so only the mean of many is a prediction. A state's shares are as our DFT code divides it among the atoms, and another division would give other shares.", "caution": "Some of these results are doubtful; see the notes after them.", "zero_of_the_shifts": "The blank only adds HfO₂ to HfO₂, which should shift nothing, yet its vacuum step lies 0.26 ± 0.05 V from that of the stack with no layer, for an unknown cause. So the zero of these shifts is unsure by about that much, and those from the blank were mostly more negative than the measured ones. This layer's mean shift is negative from the blank and positive from the stack with no layer, so the calculation doesn't show which way it moves a threshold.", "threshold_shift_of_all_cells_V": {"mean": -0.118, "standard_error": 0.086, "cells": 127, "mean_from_the_stack_with_no_layer": 0.145}, "r2SCAN": {"vacuum_step_hafnia_less_silica_eV": -1.814, "slab_gap_eV": 3.913, "highest_filled_state_shares": {"O": 0.95, "Si": 0.02, "Hf": 0.01, "Ga": 0.0, "Sm": 0.02}, "lowest_empty_state_shares": {"O": 0.42, "Si": 0.0, "Hf": 0.53, "Ga": 0.05, "Sm": 0.0}, "threshold_shift_V": 0.206, "largest_force_left_eV_per_angstrom": 0.268, "dopants": {"Ga": {"effective_coordination_number": 4.22, "oxygen_bond_angstrom": 1.896, "share_of_its_oxygens_on_Si": 0.36, "share_of_its_oxygens_on_Hf": 0.68}, "Sm": {"effective_coordination_number": 5.82, "oxygen_bond_angstrom": 2.386, "share_of_its_oxygens_on_Si": 0.67, "share_of_its_oxygens_on_Hf": 0.5}}, "Si_O_Si_bridges": 41, "oxygens_on_one_Si": 16, "O_O_bonds": 0}, "structure_from_the_learned_potentials": {"cell_angstrom": [10.5, 10.5, 29.0], "elements": "O O O Si O Si O Si O O O Si Si O Si O Si O O Si O O O Si Si O O O Si Si O Si O Si O Si O Si O Si O O Si O Si O O O O Si O O O O O O O O O O Si O Si O Si O O O O O Si O Hf Hf O Hf O O O O O O Hf O Hf Hf O Hf O Hf O O O O O Hf Hf Hf O O Hf O Hf O O O O Hf Hf O O O Hf O O O Hf O O Hf O O O Hf O O O O O O Hf O Hf O O O Hf O O Hf O O Hf O O O O Ga Ga Ga Sm O O O Ga O O O O Sm O Ga Ga O", "tags": "11101001101000111110100100000011100101010110010010110101001111001000111022211212212212111122111211121212112121212212112221222121211121221212122111111111111111111111", "positions_angstrom": [[2.746, 5.734, 10.093], [3.285, 1.393, 11.728], [4.694, 0.224, 9.951], [3.048, 6.274, 8.614], [5.871, 5.883, 10.121], [3.704, 4.766, 6.148], [3.866, 1.414, 7.659], [3.56, 10.471, 11.06], [9.645, 4.424, 16.456], [5.513, 8.206, 5.534], [7.935, 6.746, 11.446], [8.765, 9.824, 6.466], [5.03, 0.634, 8.476], [2.208, 0.648, 5.71], [4.79, 8.566, 13.26], [7.464, 2.154, 14.623], [5.675, 7.236, 9.195], [8.503, 9.406, 11.572], [8.324, 1.318, 9.963], [8.962, 6.721, 6.658], [7.93, 6.663, 15.254], [8.94, 5.704, 7.937], [10.147, 10.12, 5.622], [2.09, 5.279, 11.493], [7.987, 1.631, 8.453], [7.657, 6.452, 5.687], [0.04, 3.918, 9.095], [5.44, 9.821, 7.584], [5.764, 9.775, 5.977], [8.961, 4.293, 8.734], [1.258, 0.355, 15.743], [7.31, 8.285, 11.439], [1.224, 1.594, 9.157], [3.611, 1.467, 6.058], [2.461, 5.691, 5.546], [8.84, 8.083, 15.111], [8.666, 0.412, 7.656], [1.124, 0.476, 14.106], [1.766, 6.825, 7.792], [1.092, 10.464, 9.268], [6.324, 6.992, 7.731], [8.127, 4.457, 10.079], [6.789, 5.946, 16.203], [6.371, 1.542, 8.526], [6.106, 6.777, 6.126], [1.932, 9.641, 13.626], [8.414, 3.063, 7.804], [5.112, 5.533, 5.722], [2.283, 9.843, 10.205], [1.471, 6.856, 6.183], [6.464, 8.397, 10.024], [10.355, 10.106, 10.316], [4.819, 0.511, 5.382], [8.187, 1.256, 12.455], [8.879, 8.308, 7.063], [10.17, 0.063, 13.476], [3.632, 4.993, 7.769], [3.628, 3.132, 5.736], [1.094, 6.445, 11.954], [10.265, 1.948, 11.262], [9.143, 0.623, 11.166], [6.315, 8.325, 12.706], [1.202, 9.896, 6.128], [1.726, 8.403, 5.649], [7.143, 5.352, 11.026], [1.096, 9.805, 7.733], [4.09, 7.516, 8.812], [7.354, 10.024, 5.65], [9.364, 1.262, 15.996], [6.784, 4.322, 12.215], [0.576, 2.753, 10.122], [10.402, 6.494, 5.916], [4.115, 9.439, 23.184], [9.372, 9.434, 23.196], [5.262, 0.686, 23.618], [2.833, 9.612, 19.491], [1.873, 4.209, 19.898], [0.336, 2.434, 21.8], [4.276, 9.212, 18.024], [5.588, 5.938, 21.799], [5.258, 4.189, 23.613], [4.199, 0.718, 19.6], [4.111, 5.936, 23.184], [8.118, 2.434, 21.613], [5.619, 0.537, 18.173], [1.453, 0.686, 22.082], [7.088, 4.126, 19.951], [0.546, 7.836, 17.941], [5.374, 6.753, 16.255], [8.132, 5.886, 19.558], [0.339, 9.436, 21.801], [8.113, 5.938, 21.612], [1.652, 0.693, 19.966], [1.327, 5.419, 14.771], [6.821, 7.634, 19.954], [1.448, 7.685, 22.078], [3.18, 6.072, 15.038], [2.873, 2.397, 19.492], [9.694, 4.764, 19.539], [2.822, 0.691, 23.557], [9.947, 5.471, 14.629], [0.015, 7.68, 23.611], [8.178, 9.295, 19.466], [5.258, 7.686, 23.615], [6.813, 4.383, 15.95], [7.112, 0.698, 19.907], [8.076, 0.686, 23.575], [5.514, 7.568, 18.163], [4.112, 2.436, 23.186], [4.446, 1.163, 16.64], [2.861, 5.932, 21.595], [9.375, 2.462, 18.336], [1.449, 4.184, 22.079], [2.867, 9.447, 21.596], [6.801, 9.359, 17.992], [5.593, 9.439, 21.804], [8.14, 2.872, 16.395], [9.4, 7.57, 19.204], [2.818, 4.187, 23.552], [9.37, 2.432, 23.196], [0.333, 5.933, 21.796], [9.756, 7.505, 13.873], [8.073, 7.687, 23.569], [6.703, 4.187, 22.095], [0.015, 4.183, 23.614], [6.861, 2.128, 17.756], [2.865, 2.434, 21.595], [9.674, 10.084, 18.535], [2.819, 7.688, 23.547], [2.514, 7.528, 16.234], [0.206, 0.851, 17.434], [3.857, 4.309, 15.665], [9.367, 5.932, 23.195], [1.502, 2.429, 17.902], [8.072, 4.185, 23.569], [8.122, 9.444, 21.614], [0.33, 4.131, 18.143], [0.019, 0.683, 23.616], [1.781, 7.782, 19.875], [6.707, 0.687, 22.099], [4.789, 9.486, 14.562], [5.592, 2.436, 21.805], [6.702, 7.687, 22.096], [4.203, 6.518, 19.061], [4.028, 7.16, 13.607], [8.041, 9.43, 14.949], [9.314, 4.06, 13.543], [2.571, 5.989, 19.582], [8.516, 0.571, 14.277], [4.347, 2.994, 16.68], [3.142, 9.571, 15.854], [4.044, 9.259, 11.979], [1.274, 5.946, 18.066], [7.22, 6.263, 17.769], [7.871, 3.062, 12.974], [9.855, 7.941, 16.384], [1.551, 3.675, 11.083], [3.026, 4.613, 12.684], [4.272, 3.243, 18.472], [0.447, 8.54, 12.291], [1.607, 9.601, 17.875], [2.55, 2.812, 12.56], [7.857, 2.46, 19.527], [1.609, 1.985, 13.837]]}, "structure_after_r2SCAN": {"cell_angstrom": [10.5, 10.5, 29.0], "elements": "O O O Si O Si O Si O O O Si Si O Si O Si O O Si O O O Si Si O O O Si Si O Si O Si O Si O Si O Si O O Si O Si O O O O Si O O O O O O O O O O Si O Si O Si O O O O O Si O Hf Hf O Hf O O O O O O Hf O Hf Hf O Hf O Hf O O O O O Hf Hf Hf O O Hf O Hf O O O O Hf Hf O O O Hf O O O Hf O O Hf O O O Hf O O O O O O Hf O Hf O O O Hf O O Hf O O Hf O O O O Ga Ga Ga Sm O O O Ga O O O O Sm O Ga Ga O", "tags": "11101001101000111110100100000011100101010110010010110101001111001000111022211212212212111122111211121212112121212212112221222121211121221212122111111111111111111111", "positions_angstrom": [[2.679, 5.833, 10.118], [3.378, 1.361, 11.829], [4.668, 0.273, 9.948], [3.048, 6.274, 8.614], [5.842, 5.914, 10.08], [3.704, 4.766, 6.148], [3.866, 1.414, 7.659], [3.551, 10.473, 11.052], [9.506, 4.669, 16.212], [5.513, 8.206, 5.534], [7.982, 6.76, 11.299], [8.765, 9.824, 6.466], [5.03, 0.634, 8.476], [2.208, 0.648, 5.71], [4.805, 8.524, 13.1], [7.131, 2.165, 14.493], [5.666, 7.266, 9.165], [8.466, 9.424, 11.483], [8.397, 1.361, 9.949], [8.962, 6.721, 6.658], [7.785, 6.69, 14.964], [8.94, 5.704, 7.937], [10.147, 10.12, 5.622], [2.027, 5.228, 11.459], [7.987, 1.631, 8.453], [7.657, 6.452, 5.687], [0.04, 3.918, 9.095], [5.44, 9.821, 7.584], [5.764, 9.775, 5.977], [8.961, 4.293, 8.734], [0.971, 0.273, 15.384], [7.318, 8.284, 11.34], [1.233, 1.612, 9.107], [3.611, 1.467, 6.058], [2.461, 5.691, 5.546], [8.724, 8.101, 14.874], [8.666, 0.412, 7.656], [0.953, 0.532, 13.769], [1.766, 6.825, 7.792], [1.08, 10.497, 9.228], [6.324, 6.992, 7.731], [8.111, 4.439, 10.076], [6.637, 6.043, 15.955], [6.371, 1.542, 8.526], [6.106, 6.777, 6.126], [1.85, 9.768, 13.269], [8.414, 3.063, 7.804], [5.112, 5.533, 5.722], [2.249, 9.893, 10.203], [1.471, 6.856, 6.183], [6.453, 8.441, 9.956], [10.328, 10.141, 10.236], [4.819, 0.511, 5.382], [8.03, 1.323, 12.346], [8.879, 8.308, 7.063], [10.019, 0.153, 13.041], [3.632, 4.993, 7.769], [3.628, 3.132, 5.736], [0.855, 6.203, 11.963], [10.298, 1.991, 11.254], [9.172, 0.664, 11.212], [6.323, 8.191, 12.606], [1.202, 9.896, 6.128], [1.726, 8.403, 5.649], [7.119, 5.389, 10.951], [1.096, 9.805, 7.733], [4.09, 7.516, 8.812], [7.354, 10.024, 5.65], [9.268, 1.439, 15.633], [6.652, 4.433, 12.16], [0.594, 2.751, 10.086], [10.402, 6.494, 5.916], [4.067, 9.619, 22.854], [9.324, 9.614, 22.866], [5.214, 0.866, 23.288], [2.74, 9.801, 19.185], [1.828, 4.351, 19.6], [0.287, 2.614, 21.469], [4.209, 9.368, 17.749], [5.539, 6.118, 21.469], [5.21, 4.368, 23.283], [4.12, 0.888, 19.28], [4.063, 6.115, 22.853], [8.07, 2.614, 21.283], [5.575, 0.668, 17.9], [1.405, 0.866, 21.751], [7.062, 4.325, 19.616], [0.757, 7.885, 17.395], [5.234, 6.869, 16.009], [8.163, 6.101, 19.232], [0.29, 9.615, 21.47], [8.065, 6.117, 21.282], [1.589, 0.881, 19.66], [1.231, 5.444, 14.741], [6.762, 7.786, 19.646], [1.4, 7.864, 21.747], [3.102, 6.076, 14.871], [2.847, 2.578, 19.135], [9.702, 4.949, 19.233], [2.774, 0.87, 23.226], [9.888, 5.552, 14.322], [-0.033, 7.86, 23.281], [8.182, 9.424, 19.14], [5.209, 7.866, 23.284], [6.525, 4.449, 15.807], [7.002, 0.914, 19.582], [8.028, 0.866, 23.244], [5.477, 7.737, 17.904], [4.064, 2.615, 22.856], [4.478, 1.372, 16.358], [2.812, 6.112, 21.264], [9.258, 2.68, 17.948], [1.401, 4.364, 21.748], [2.818, 9.626, 21.266], [6.757, 9.505, 17.695], [5.545, 9.619, 21.474], [8.114, 3.056, 16.06], [9.369, 7.782, 18.851], [2.77, 4.367, 23.222], [9.322, 2.611, 22.865], [0.285, 6.113, 21.465], [9.645, 7.563, 13.631], [8.024, 7.866, 23.239], [6.655, 4.366, 21.765], [-0.034, 4.363, 23.283], [6.744, 2.347, 17.406], [2.817, 2.613, 21.265], [9.502, 10.5, 18.308], [2.77, 7.868, 23.216], [2.3, 7.723, 16.02], [0.126, 1.011, 17.11], [3.828, 4.394, 15.471], [9.319, 6.112, 22.864], [1.418, 2.558, 17.58], [8.024, 4.365, 23.239], [8.073, 9.623, 21.283], [0.27, 4.274, 17.809], [-0.029, 0.863, 23.286], [1.76, 7.92, 19.5], [6.659, 0.867, 21.768], [4.859, 9.529, 14.327], [5.544, 2.616, 21.475], [6.654, 7.867, 21.766], [4.172, 6.671, 18.771], [3.94, 7.191, 13.468], [7.977, 9.48, 14.756], [9.048, 3.956, 13.639], [2.553, 6.11, 19.286], [8.331, 0.642, 14.108], [4.815, 3.257, 16.452], [3.142, 9.847, 15.572], [4.062, 9.172, 11.815], [1.348, 5.985, 17.732], [7.147, 6.406, 17.473], [7.6, 3.073, 12.881], [9.751, 7.925, 16.123], [1.675, 3.62, 10.982], [2.978, 4.663, 12.693], [4.262, 3.458, 18.198], [0.395, 8.52, 11.968], [1.488, 9.805, 17.59], [2.608, 2.823, 12.532], [7.758, 2.648, 19.179], [1.463, 2.052, 13.67]]}, "notes_on_the_results": {"known_limit": "Where our DFT code holds a lanthanide's 4f shell in the core, it uses pslibrary's PAW files with an added f projector. That projector was set by agreement with VASP, so a repeat in VASP isn't wholly independent. "}, "run_times": ["melt and quench of 2 cells with the learned potential PET-MAD, 64 runs (164 atoms): 2,119 to 5,181 s each on 4 vCPUs (AMD EPYC, Intel Xeon).", "r²SCAN relaxation in our DFT code, 128 runs (164 atoms): 123 to 855 s each on 16 vCPUs (AMD EPYC, Intel Xeon).", "HSE06 single point in our DFT code, 4 runs (164 atoms): 440 to 937 s each on 16 vCPUs (AMD EPYC, Intel Xeon)."]}